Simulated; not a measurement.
{"formula": "La5ScIn6", "space_group": "Immm", "property": "orbital make-up of the electronic states", "method": {"name": "r²SCAN, with Löwdin's projections of the states", "program": "our DFT code", "known_error": "In our tests on 61 crystals, our DFT code and VASP agreed within 0.05 eV on a centre and 1 point on a share nine times in ten, but another choice of orbitals often changes a share by 10 to 60% of itself, and typically moves a centre by 0.1 eV, or by 0.3 for an early metal's d and 0.7 for a metal's p."}, "notes": ["Our DFT code projects the states on free atoms' orbitals, made orthogonal by Löwdin's method, and our own script averages over energy, so counts and shares are approximate.", "A shell's centre is the mean energy of the middle 80% of its filled states, over all its element's atoms, and its marks are the means around their 10% and 90% points. Its count includes its share of the bonds, so a formally empty shell has one too.", "Energies are from the Fermi level, and states are counted down to −12 eV, or −17 for La 5d, Sc 3d, In 5s and In 5p. A shell may have gaps between its marks, so its centre is a mean and needn't be a level. Weight in a distant band can pull a mark far out, and the centre too.", "Densities of states are of both spins, and are converged to about 5%, except beside narrow peaks and in dips. Those at the Fermi level are averaged over about 0.1 eV, so beside a steep edge they take in its tail.", "The rest of the states lies in shells that aren't named, such as most elements' outer s, or in no orbital, as between the atoms. Most metals' empty p shells aren't projected on, so their neighbours' counts and shares take in part of that weight.", "The d shells of La and Sc are wide enough to take in part of the neighbours' states, so their weight in the filled states and at the Fermi level can be too high.", "The f shell of La is empty in the free atom, so its count is mixed in from other states, and its weight in the filled states and at the Fermi level depends much on the projection.", "These states are calculated without spin–orbit coupling, which would split In 5p."], "structure": {"cell": {"a": 5.515, "b": 7.718, "c": 16.55}, "sites": [["La", "2a", 0, 0, 0], ["La", "4i", 0, 0, 0.3177], ["La", "4j", 0.5, 0, 0.1606], ["Sc", "2d", 0.5, 0, 0.5], ["In", "4h", 0, 0.2127, 0.5], ["In", "8l", 0, 0.2723, 0.1554]], "relaxed_in": "r²SCAN", "starting_structure": "a calculated one from the Alexandria database"}, "values": {"filled_shells": {"La 5d": {"electrons_per_atom": 2.2, "centre_eV": -1.78, "lower_mark_eV": -5.4, "upper_mark_eV": -0.2}, "La 4f": {"electrons_per_atom": 0.1, "centre_eV": -1.02, "lower_mark_eV": -3.3, "upper_mark_eV": -0.2}, "Sc 3d": {"electrons_per_atom": 1.7, "centre_eV": -1.4, "lower_mark_eV": -4.8, "upper_mark_eV": -0.2}, "In 5s": {"electrons_per_atom": 1.2, "centre_eV": -5.45, "lower_mark_eV": -6.7, "upper_mark_eV": -3.3}, "In 5p": {"electrons_per_atom": 2.0, "centre_eV": -1.68, "lower_mark_eV": -4.3, "upper_mark_eV": -0.5}}, "states_at_the_fermi_level_per_eV_per_atom": 0.49, "mean_states_per_eV_per_atom_in_ranges_from_the_fermi_level": {"−1.5 to 0 eV": 0.73, "−0.3 to 0 eV": 0.78, "0 to 0.3 eV": 0.42, "0 to 1.5 eV": 1.16}, "shares_at_the_fermi_level_percent": {"La 5d": 54, "In 5p": 22, "Sc 3d": 11, "La 4f": 6, "In 5s": 3, "the rest": 3}, "states_at_the_fermi_level_per_eV_per_atom_of_its_element": {"La 5d": 0.63, "La 4f": 0.067, "Sc 3d": 0.67, "In 5s": 0.033, "In 5p": 0.22}}, "ground_state": {"method": "r²SCAN", "program": "our DFT code", "energy_above_hull_meV_per_atom": 36, "magnetic_order": "none"}, "notes_on_the_results": {"notes": ["Within 1.5 eV of the Fermi level the density of states, per eV and atom and averaged over about 0.1 eV, is highest (1.76) at +0.80 eV. Within 1.5 eV of the Fermi level it is lowest (0.42) at +0.20 eV."]}, "run_times": {"this_property": ["Our DFT code, r²SCAN single point with density of states (12 atoms, 7×7×7 k-mesh, 13×13×13 k-mesh for the density of states): 72 s on 16 vCPUs (AMD EPYC)."]}}